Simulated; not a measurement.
{"formula": "Zn2FeV3O11", "space_group": "P-1", "property": "magnetic ground state among collinear orders", "method": {"name": "r²SCAN+U (U = 2.5 eV on Fe and 1 eV on V)", "program": "dft", "known_error": "On oxides and halides with a U in our tests, it told rightly whether a magnet has a net moment or is an antiferromagnet in 158 of 184, missed measured ordered moments by 0.3 μB on average, and gave an order to 10 of 11 that really have none. Its competing phases and elements may have used any of our builds. Put on one zero, their energies agreed within 0.13 meV per atom in nine of ten, but about one magnetic run in fifty ended in another state."}, "notes": ["The moments are spins alone, and a site's is that within a sphere whose radius is about 0.4 of its atom's shortest bond.", "A label such as V1 counts that element's sites, in the structure's order.", "In our tests on oxides, the gap in r²SCAN with a U missed measured ones by 0.5 eV on average, and was about as often too wide as too narrow."], "caution": "Some of these results are doubtful; see the notes after them.", "structure": {"cell": {"a": 6.5, "b": 6.819, "c": 9.881, "alpha": 97.74, "beta": 102.25, "gamma": 100.97}, "sites": [["Zn", "2i", 0.1767, 0.3784, 0.3355], ["Zn", "2i", 0.2137, 0.9932, 0.7182], ["Fe", "2i", 0.3062, 0.3231, 0.9967], ["V", "2i", 0.2492, 0.8242, 0.0243], ["V", "2i", 0.3034, 0.9257, 0.384], ["V", "2i", 0.3243, 0.5132, 0.7089], ["O", "2i", 0.0135, 0.2826, 1.0069], ["O", "2i", 0.1107, 0.0647, 0.3493], ["O", "2i", 0.152, 0.6802, 0.7199], ["O", "2i", 0.1916, 0.6846, 0.356], ["O", "2i", 0.2548, 0.2995, 0.783], ["O", "2i", 0.287, 0.0268, 0.936], ["O", "2i", 0.3038, 0.4291, 0.5423], ["O", "2i", 0.3509, 0.9239, 0.1945], ["O", "2i", 0.3749, 0.6234, 0.9862], ["O", "2i", 0.3861, 0.9908, 0.5776], ["O", "2i", 0.3958, 0.3735, 0.2153]], "relaxed_in": "r²SCAN+U (U = 2.5 eV on Fe and 1 eV on V)", "starting_structure": "a calculated one from the Materials Project"}, "values": {"magnetic_order": "antiferromagnetic", "kind_of_order_is_decided_in_this_method": true, "net_moment_μB_per_formula_unit": 0.0, "site_moments_μB": {"Fe": [3.92, -3.92], "V1": [0.05, -0.05], "O1": [0.07, -0.07], "O5": [0.08, -0.08], "O6": [0.07, -0.07], "O11": [0.07, -0.07]}, "list_of_orders": [{"order": "the ground state's order (spins opposed in all of the Fe–Fe pairs at 3.11 Å, none at 5.05 Å, none at 5.37 Å and all at 9.58 Å)", "energy_meV_per_magnetic_atom": -10.1}, {"order": "spins opposed in all of the Fe–Fe pairs at 3.11 Å, none at 5.05 Å, none at 5.37 Å and none at 9.58 Å", "energy_meV_per_magnetic_atom": -10.1}, {"order": "spins opposed in all of the Fe–Fe pairs at 3.11 Å, all at 5.05 Å, all at 5.37 Å and all at 9.58 Å", "energy_meV_per_magnetic_atom": -9.6}, {"order": "spins opposed in all of the Fe–Fe pairs at 3.11 Å, all at 5.05 Å, all at 5.37 Å and none at 9.58 Å", "energy_meV_per_magnetic_atom": -9.6}, {"order": "parallel spins", "energy_meV_per_magnetic_atom": 0}]}, "ground_state": {"method": "r²SCAN+U", "program": "dft", "energy_above_hull_meV_per_atom": 4}, "notes_on_the_results": {"notes": ["By their coarse meshes of k-points, the list's energies can be several meV off.", "Spins are opposed in all of the Fe–Fe pairs at 3.12 Å. The spins form (100) layers 2.4 to 3.8 Å apart, two up and two down.", "This is the lowest state found from 17 collinear starts. The list's distances and energies, per Fe, are from rougher runs with fewer k-points, on the structure relaxed from parallel spins. With the two compared states relaxed and with the full k-points, this state lies 10.7 meV per Fe below parallel spins. The list leaves out further states, from −9.5 up."]}}